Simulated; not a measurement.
{"formula": "Mg4RhIrSi2", "space_group": "P-6m2", "property": "Mössbauer parameters", "of": {"nucleus": "193Ir"}, "method": {"name": "r²SCAN", "program": "dft", "known_error": "These runs use's own PAW data, which differ from the ground state's."}, "notes": ["Spin–orbit coupling is left out, which can move the gradients at and beside Ir. In our tests it moved some heavy elements' by next to nothing, and Bi's in Bi₂Se₃ by over half."], "structure": {"cell": {"a": 4.169, "c": 8.843}, "sites": [["Mg", "2g", 0, 0, 0.3352], ["Mg", "2h", "1/3", "2/3", 0.1657], ["Rh", "1a", 0, 0, 0], ["Ir", "1d", "1/3", "2/3", 0.5], ["Si", "1e", "2/3", "1/3", 0], ["Si", "1f", "2/3", "1/3", 0.5]], "relaxed_in": "r²SCAN", "starting_structure": "a calculated one from the Open Quantum Materials Database"}, "values": {"sites": {"Ir": {"isomer_shift_mm_per_s": 0.73, "quadrupole_splitting_mm_per_s": -0.35, "Vzz_1e21_V_per_m2": -2.27, "asymmetry": 0, "Vzz_axis": "along c"}}}, "ground_state": {"method": "r²SCAN", "program": "dft", "energy_above_hull_meV_per_atom": 1, "magnetic_order": "none"}, "notes_on_the_results": {"notes": ["The parameters are for atoms at rest. Velocities are for the γ ray of 73 keV. The splitting has the sign of eQVzz, for the ground level's tabulated quadrupole moment Q of +751 mb (Stone, IAEA, INDC(NDS)-0833, 2021).", "At Ir, a coarser mesh of k-points changes the quadrupole splitting by 0.04 mm/s.", "By Löwdin's projections in the DFT code, Ir's d orbitals hold 8.46 electrons, and dxy + dx²−y² − (dxz + dyz)/2 − dz² is −0.12, with z along the axis of Vzz. These counts move charge from anions to cations, so they compare only between sites with like neighbours, and to about 0.03 electron. A positive imbalance makes Vzz more positive, but uneven p orbitals, which aren't counted, often outweigh it.", "The isomer shift is against Ir metal, from the density at the nucleus by a straight line that is fitted to the measured shifts of 7 sites. So few sites make the known error itself unsure, and five of them are complex ions, which we calculated in salts of our own choice."]}, "run_times": {"this_property": ["r²SCAN single point with electric field gradients (8 atoms, 4,000 k-points): 1.9 min on 4 vCPUs (Intel Xeon).", "r²SCAN single point with electric field gradients on a coarser k-mesh as a check (8 atoms, 1,800 k-points): 32 s on 4 vCPUs (Intel Xeon).", "r²SCAN single point (8 atoms, 864 k-points): 23 s on 4 vCPUs (AMD EPYC).", "Together these used 11 vCPU-minutes."]}}